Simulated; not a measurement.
{"formula": "Y2HfZrN4", "space_group": "P2/m", "property": "band gap", "method": {"name": "HSE06, without phonons or spin–orbit coupling", "program": "dft", "known_error": "In our tests HSE06 closed several narrow gaps, of up to 0.3 eV, and an optical one of 0.75 eV. A zero can also be false where the real crystal has a lower symmetry."}, "notes": ["The calculation keeps the crystal's symmetry, so it could miss a gap that needs orbitals or charges to order, or atoms to pair."], "values": {"band_gap_eV": 0.0}, "structure": {"cell": {"a": 5.738, "b": 3.311, "c": 5.803, "beta": 109.23}, "sites": [["Y", "1a", 0, 0, 0], ["Y", "1e", 0.5, 0.5, 0], ["Hf", "1f", 0, 0.5, 0.5], ["Zr", "1g", 0.5, 0, 0.5], ["N", "2m", 0.2391, 0, 0.7273], ["N", "2n", 0.2536, 0.5, 0.2709]], "relaxed_in": "r²SCAN", "starting_structure": "a calculated one from the Alexandria database"}, "ground_state": {"method": "r²SCAN", "program": "dft", "energy_above_hull_meV_per_atom": 0, "band_gap_eV": 0.0, "band_gap_with_spin_orbit_eV": 0.0, "magnetic_order": "none"}, "run_times": {"this_property": ["HSE06 single point with band energies (8 atoms, 128 k-points, bands at 5 k-points): 17 s on 16 vCPUs (AMD EPYC)."]}}